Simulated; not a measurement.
{"formula": "MnPt2Au", "space_group": "I4/mmm", "property": "electric field gradients and quadrupole couplings", "method": {"name": "r²SCAN", "program": "dft", "known_error": "These runs use the DFT code's usual PAW data, as the ground state did."}, "notes": ["The gradients are for atoms at rest. Vzz is the tensor's principal value of largest size. A coupling is the size of eQVzz/h, for the isotope's tabulated quadrupole moment Q (Stone, IAEA, INDC(NDS)-0833, 2021).", "Spin–orbit coupling is left out, which can move the gradients at and beside Pt and Au. In our tests it moved some heavy elements' by next to nothing, and Bi's in Bi₂Se₃ by over half.", "We haven't compared a gradient at Pt with measurement, so the known error doesn't cover it.", "The gradients are those of the magnetic state, whose order, uneven filling of the orbitals or slight distortion can give a site a gradient or an asymmetry that the structure's symmetry forbids. Where it makes a site's atoms differ, the largest is given. An NQR line leaves out the hyperfine field of that order, which would split it.", "The remaining notes are on the crystal's structure and ground state.", "r²SCAN can give a metal moments that are too large, or that the real one lacks, and can choose the wrong order."], "caution": "Some of these results are doubtful; see the notes after them.", "values": {"sites": {"Mn": {"Vzz_1e21_V_per_m2": -1.48, "asymmetry": 0.0, "isotope": "55Mn", "quadrupole_coupling_size_MHz": 11.8, "highest_NQR_line_MHz": 3.53}, "Pt": {"Vzz_1e21_V_per_m2": 4.76, "asymmetry": 0.0}, "Au": {"Vzz_1e21_V_per_m2": -11.5, "asymmetry": 0.0, "Vzz_axis": "along c", "isotope": "197Au", "quadrupole_coupling_size_MHz": 152, "highest_NQR_line_MHz": 76.1}}}, "structure": {"cell": {"a": 3.977, "c": 7.902}, "sites": [["Mn", "2a", 0, 0, 0], ["Pt", "4d", 0, 0.5, 0.25], ["Au", "2b", 0, 0, 0.5]], "relaxed_in": "r²SCAN", "starting_structure": "a calculated one from the Alexandria database"}, "ground_state": {"method": "r²SCAN", "program": "dft", "energy_above_hull_meV_per_atom": 60, "magnetic_order": "antiferromagnetic"}, "notes_on_the_results": {"notes": ["By Löwdin's projections in the DFT code, Au's d orbitals hold 9.69 electrons, and dxy + dx²−y² − (dxz + dyz)/2 − dz² is +0.01, with z along the axis of Vzz. These counts move charge from anions to cations, so they compare only between sites with like neighbours, and to about 0.03 electron. A positive imbalance makes Vzz more positive, but uneven p orbitals, which aren't counted, often outweigh it.", "The gradient at Pt is what is left of large parts that cancel.", "The gradient at Au is less sure than the known error says. Those of linear gold(I) were 11 to 38% too small, and those of square-planar gold(III) up to 1.9 mm/s off, most of all where the measured one is near zero.", "At Mn and Pt, a coarser mesh of k-points may change the gradient by up to a quarter, or by 0.04 × 10²¹ V/m² where it is small."]}, "run_times": {"this_property": ["r²SCAN single point with electric field gradients (8 atoms, 3,150 k-points, spin-polarised): 28 s on 16 vCPUs (Intel Xeon).", "r²SCAN single point with electric field gradients on a coarser k-mesh as a check (8 atoms, 1,536 k-points, spin-polarised): 68 s on 4 vCPUs (Intel Xeon).", "r²SCAN single point (8 atoms, 810 k-points, spin-polarised): 62 s on 4 vCPUs (Intel Xeon).", "Together these used 16 vCPU-minutes."]}}